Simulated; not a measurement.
{"formula": "Mg3NF3", "space_group": "Pm-3m", "property": "surface energy and band edges", "of": {"face": "(1 1 0)", "termination": "half a plane of Mg2F2, with MgNF at 1.49 Å beneath it as cut"}, "method": {"name": "r²SCAN on a slab, with HSE06 for the band edges that are marked so", "program": "dft", "known_error": "In our tests on ten faces, ionisation energies were on average 0.4 eV off in HSE06 and 0.8 in r²SCAN, and up to 1.1 and 1.7 too low (MgO), and seven faces' affinities 0.3 and 0.4 eV off on average, and up to 0.9 and 1.2; the surface energy is untested."}, "notes": ["The band edges are the crystal's own, and leave out the face's states in the gap.", "The cut leaves half of one plane on each side, and a face that ends in a whole plane can have very different values.", "The cut breaks 16.0 Mg–F (2.10 Å) and 8.0 Mg–N (2.10 Å) bonds per nm², for the two new faces together.", "The slab is bare and stoichiometric. A learned potential (PET-OMat) chose its cut and starting positions, from which r²SCAN relaxed it, with its middle held. A reconstruction may have been missed.", "The remaining notes are on the crystal's structure and ground state.", "The gap in r²SCAN is typically 20 to 30% too narrow, by our tests."], "caution": "Some of these results are doubtful; see the notes after them.", "values": {"surface_energy_J_per_m2": 1.41, "ionisation_energy_eV": 3.77, "electron_affinity_eV": -0.7, "ionisation_energy_hse06_eV": 4.37, "electron_affinity_hse06_eV": -0.99, "gap_at_face_eV": 2.5, "filled_surface_states_above_valence_top_eV": 0.13, "empty_surface_states_below_conduction_bottom_eV": 1.84, "tensile_surface_stress_averaged_over_directions_N_per_m": 0.9, "outer_atoms_move_out_from_slab_middle_A": {"Mg": -0.24, "F": 0.16}}, "structure": {"cell": {"a": 4.205}, "sites": [["Mg", "3c", 0, 0.5, 0.5], ["N", "1b", 0.5, 0.5, 0.5], ["F", "3d", 0.5, 0, 0]], "relaxed_in": "r²SCAN", "starting_structure": "a measured one from the Crystallography Open Database", "slab": {"atoms": 42, "thickness_A": 17.8, "surface_cell": {"a": 4.21, "b": 5.95, "gamma": 90.0}}}, "ground_state": {"method": "r²SCAN", "program": "dft", "energy_above_hull_meV_per_atom": 0, "magnetic_order": "none"}, "notes_on_the_results": {"notes": ["The lowest of the face's empty states lies only 1.13 eV under the vacuum level, and so may reach well outside the face."]}, "run_times": {"this_property": ["The learned potential PET-OMat, first guess at the structure, which DFT may not use (7 atoms): 8 s on 4 vCPUs (Intel Xeon).", "The learned potential PET-OMat, screening and relaxations of candidate slabs, 3 runs (at most 128 atoms): from 30 s (1 face) to 3.4 min (7 faces) on 16 vCPUs, summing to 5.2 min.", "r²SCAN single point, 13 runs: from 2 s (7 atoms, 150 k-points) to 77 s (42 atoms, 20 k-points, cell with vacuum) on 4 vCPUs, summing to 6.0 min.", "r²SCAN single point, 5 runs (cell with vacuum): from 23 s (63 atoms, 15 k-points) to 62 s (126 atoms, 9 k-points) on 16 vCPUs (AMD EPYC), summing to 2.9 min.", "r²SCAN relaxation in a fixed cell (28 atoms, 16 k-points, cell with vacuum, 5 steps): 12 s on 4 vCPUs (AMD EPYC 9R45).", "r²SCAN relaxation in a fixed cell, 7 runs (cell with vacuum): from 11 s (28 atoms, 12 k-points, 5 steps) to 52 s (84 atoms, 4 k-points, 7 steps) on 16 vCPUs (AMD EPYC), summing to 3.1 min.", "r²SCAN single point with band energies, 4 runs (cell with vacuum): from 17 s (42 atoms, 25 k-points, bands at 23 k-points) to 2.2 min (126 atoms, 9 k-points, bands at 14 k-points) on 16 vCPUs (AMD EPYC), summing to 4.1 min.", "r²SCAN single point with band energies (7 atoms, 5×5×5 k-mesh, bands at 1 k-point): 6 s on 4 vCPUs (AMD EPYC).", "HSE06 single point with band energies (7 atoms, 5×5×5 k-mesh, bands at 2 k-points): 9 s on 16 vCPUs (AMD EPYC).", "HSE06 single point, 3 runs (cell with vacuum): from 38 s (28 atoms, 9 k-points) to 4.3 min (42 atoms, 6 k-points) on 16 vCPUs (AMD EPYC), summing to 6.5 min.", "HSE06 single point (84 atoms, 4 k-points, cell with vacuum): 25 min on 32 vCPUs (AMD EPYC).", "Together these used 20 vCPU-hours.", "These runs were for 4 cuts of its faces together."]}}